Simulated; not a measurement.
{"formula": "RbAlSiO4", "space_group": "Pna2_1", "property": "doping limits", "method": {"name": "r²SCAN supercells of the charged native defects, at one k-point, corrected for their size, and set against HSE06's band edges", "program": "VASP 6.6.1, with our DFT code for the band edges and the permittivity, and pydefect 0.10.1 for the correction", "known_error": "Where two crystals' limits differed by 0.75 eV or more, the one with the lower value had reached the higher measured carrier density in 26 of 26 p-type pairs, mostly against three oxides, and 36 of 47 n-type ones, and in wide gaps the limits can be too hopeful by 0.7 eV or more."}, "notes": ["The limits are from vacancies of Rb, Al, Si and O; the vacancy of a whole SiO₄ ion; interstitial Rb, Al, Si and O; the antisites O on Rb, O on Al, O on Si, Rb on O, Al on O, Al on Rb, Si on O, Si on Al and Al on Si. Of the sites of O, only three were calculated. Net charges are in brackets, with any spin. With its electrons paired, each is taken at its usual charges, or, if it has none, at growing charges of both signs, up to one that is too great for it, and beyond 4 only as far as its ions' full charges lead. Unpaired electrons are tried where one of those states has a level for them. A listed state needn't be the defect's stable one anywhere in the gap, and at a high charge may include carriers that the host traps beside it. No molecular ion was calculated as an interstitial. The supercell has 56 atoms, and its images lie 10.2 Å apart. There, at one mean-value k-point, away from Γ, VASP relaxed 137 defect structures with PBEsol, and then, with r²SCAN, each defect's best at each charge that it held. A relaxation stops, often at its first step in the second functional, once it is predicted to gain under 4 meV more in the first or 8 meV in the second, and that gain is counted. One that runs out of steps may have up to 50 meV left. The size correction (after Kumagai and Oba) uses a static permittivity of 6.5 to 7.7 by axis.", "A limit is the Fermi level at which the first of these native defects costs nothing, and says nothing of whether a dopant dissolves or is shallow.", "The remaining notes are on the crystal's structure and ground state.", "The gap in r²SCAN is typically 20 to 30% too narrow, by our tests."], "caution": "Some of these results are doubtful; see the notes after them.", "structure": {"cell": {"a": 8.756, "b": 9.209, "c": 5.324}, "sites": [["Rb", "4a", 0.0011, 0.2065, 0], ["Al", "4a", 0.1875, 0.5832, 0.0196], ["Si", "4a", 0.1934, 0.416, 0.52], ["O", "4a", 0.0097, 0.415, 0.5184], ["O", "4a", 0.2423, 0.9595, 0.743], ["O", "4a", 0.2429, 0.0337, 0.2237], ["O", "4a", 0.2476, 0.7564, 0.1024]], "relaxed_in": "r²SCAN", "starting_structure": "a calculated one from the Materials Project"}, "values": {"host_band_gap_eV": 6.25, "p_type_limit_above_valence_band_eV": 1.31, "n_type_limit_below_conduction_band_eV": -0.01, "growth_for_these_limits": "the best for each doping", "are_only_lower_bounds": true}, "ground_state": {"method": "r²SCAN", "program": "our DFT code", "energy_above_hull_meV_per_atom": 0, "magnetic_order": "none"}, "notes_on_the_results": {"notes": ["Aligned by the mean electrostatic potential, HSE06's valence-band top lies 0.83 eV below r²SCAN's, and its conduction-band bottom 0.22 eV above r²SCAN's, whose gap is 5.20 eV with the supercell's settings. The chemical potentials are bounded by the crystal's competing phases, calculated in our DFT code with r²SCAN at 0 K, and by O₂ at 1000 K and 1 bar, with free energies from CODATA and the NIST-JANAF tables. Any lower form of its own formula is ignored.", "p-type limit: 1.31 eV, counted from the valence-band top into the gap. With the Fermi level there, Si on Al (+) costs nothing. This is in the growth that favours p-type doping most, with chemical potentials, counted from the elements at 0 K, of −2.29 eV for Rb, −6.66 eV for Al, −7.83 eV for Si and −1.10 eV for O, in equilibrium with O₂ gas at 1000 K and 1 bar, solid RbAlO₂ from OQMD and solid RbAl₁₁O₁₇ from the Materials Project. The limit depends on how stable solid RbAlO₂ really is, for which only a predicted structure was used.", "In that growth, with the Fermi level at the valence-band top, the formation energies, in the order in which the donors would pin it, are −1.31 eV for Si on Al (+), −0.96 eV for interstitial Rb (+), 0.59 eV for the O vacancy (2+), 1.96 eV for interstitial Al (3+), 2.39 eV for Rb on O (2+, spin 1/2), 6.10 eV for interstitial Si (4+), 6.17 eV for interstitial Si (3+, spin 1/2), 4.13 eV for interstitial Al (2+, spin 1/2), 6.44 eV for Al on O (3+), 2.66 eV for the O vacancy (+, spin 1/2), 9.44 eV for Si on O (3+, spin 1/2), 8.09 eV for Al on O (2+, spin 1/2), 4.13 eV for Rb on O (+), 10.05 eV for Si on O (2+), 6.96 eV for O on Rb (+), 7.36 eV for O on Al (+), 12.47 eV for Al on O (+) and 13.20 eV for Si on O (+, spin 1/2). For a lower form of the O vacancy (2+), the SiO₄ vacancy (4+), a lower form of interstitial Al (3+), a lower form of interstitial Si (4+), O on Al (3+), O on Si (2+), a lower form of Rb on O (+), Rb on O (3+), a lower form of Al on O (+), a lower form of Al on O (3+), Al on O (5+), a lower form of Al on O (2+, spin 1/2), Al on Rb (2+), a lower form of Si on O (2+), Si on O (4+) and Si on O (6+) there is only a rough estimate from PBEsol, by which each would pin the Fermi level later. Si on Al (+) has 4 O at 1.61 to 1.64 Å, where Al had 4 O at 1.73 to 1.76 Å.", "n-type limit: −0.01 eV, counted from the conduction-band bottom into the gap, and so inside the band. Only with the Fermi level there would the Rb vacancy (−) and Al on Si (−) cost nothing. In a gap this wide, the error in that edge leaves it open whether n-type doping is hindered. This is in the growth that favours n-type doping most, with chemical potentials, counted from the elements at 0 K, of −0.33 eV for Rb, −1.68 eV for Al, 0.00 eV for Si and −4.79 eV for O, in equilibrium with elemental Si and solid Rb₄Si₃O₈ (structure by analogy). The limit depends on how stable solid Rb₄Si₃O₈ really is, for which only a predicted structure was used.", "In that growth, with the Fermi level at the conduction-band bottom, the formation energies, in the order in which the acceptors would pin it, are 0.01 eV for the Rb vacancy (−), 0.01 eV for Al on Si (−), 1.90 eV for the Al vacancy (3−), 1.48 eV for interstitial O (2−), 3.88 eV for O on Rb (2−, spin 1/2), 4.85 eV for the Al vacancy (2−, spin 1/2), 7.93 eV for Al on O (3−), 3.14 eV for interstitial O (−, spin 1/2), 6.91 eV for Al on O (2−, spin 1/2), 4.72 eV for Rb on O (−), 10.11 eV for O on Al (2−, spin 1/2), 6.14 eV for Al on O (−), 6.67 eV for O on Rb (−) and 12.47 eV for O on Al (−). Where a defect costs more at a greater charge, by these energies it never takes that charge with the Fermi level in the gap. For the Si vacancy (4−), a lower form of interstitial O (2−), O on Rb (3−), O on Al (3−), O on Al (5−), O on Si (2−), O on Si (4−), O on Si (6−), a lower form of Al on O (−), a lower form of Al on O (3−), a lower form of Al on O (2−, spin 1/2) and Si on O (2−) there is only a rough estimate from PBEsol, by which each would pin the Fermi level later. Around the Rb vacancy (−), its 11 nearest O (at first 2.90 to 3.50 Å away) move about 0.05 Å outwards.", "HSE06 often falls short in a gap this wide. DD-RSH-CAM, a hybrid whose exact exchange follows the crystal's screening in r²SCAN, puts the band edges 9.2 eV apart, by our DFT code and without spin–orbit coupling. In oxides that is often 0.5 eV or more too wide. With its edges in place of HSE06's, the same defects would give a p-type limit of 3.42 eV and an n-type limit of 0.82 eV. That can't be trusted across so large a difference, but the limits from HSE06 are probably too hopeful.", "O on Rb (3+), O on Rb (2+), O on Si (4+) and O on Si (3+) are left out, since each doesn't hold that charge here, and takes electrons from the valence band or from distant atoms. Rb on O (3−), Rb on O (2−) and Si on O (4−) are left out, since each doesn't hold that charge here, and gives electrons to the conduction band or to distant atoms. Whether a defect holds a charge was tested only in PBEsol or r²SCAN, so a state that is left out might be held with the Fermi level between r²SCAN's band edge and HSE06's. The n-type limit lies beyond r²SCAN's own band edge, so such a state could pin the Fermi level sooner. A hole or an electron in a wide orbital that is made of a band's own states is taken to move with that band's edge from r²SCAN to HSE06. The formation energies above include that change, which is 1.66 eV for O on Rb (+)."]}, "run_times": {"this_property": ["Our DFT code, r²SCAN single point (28 atoms, 24 k-points): 16 s on 4 vCPUs (AMD EPYC).", "Our DFT code, HSE06 single point with band energies (28 atoms, 18 k-points, bands at 1 k-point): 2.0 min on 16 vCPUs (AMD EPYC).", "Our DFT code, r²SCAN single point with band energies (28 atoms, 54 k-points, bands at 4 k-points): 26 s on 4 vCPUs (AMD EPYC).", "Our DFT code, r²SCAN DFPT Γ-point phonons, permittivity and Born charges with their ground state (28 atoms, 24 k-points, further k-points of its own for the field's response): 70 s on 16 vCPUs (AMD EPYC).", "pydefect, finite-size charge corrections, 170 runs: 2 to 4 s each on 4 vCPUs, summing to 5.8 min.", "Our DFT code, r²SCAN DFPT permittivity and Born charges with their ground state (28 atoms, 24 k-points, further k-points of its own for the field's response): 19 s on 16 vCPUs (AMD EPYC).", "Our DFT code, RPA@r²SCAN dielectric matrix at one q-point with its ground state (28 atoms, 2 k-points, 1,791 empty bands, 150 eV screening cutoff): 52 s on 16 vCPUs (AMD EPYC).", "Our DFT code, DD-RSH-CAM single point (28 atoms, 18 k-points): 89 s on 16 vCPUs (AMD EPYC).", "Our DFT code, DD-RSH-CAM's screened stand-in single point with band energies (28 atoms, 18 k-points, bands at 1 k-point): 88 s on 16 vCPUs (AMD EPYC).", "Its runs, timed or not, include those on the perfect crystal, and any on an element, but not those behind its hull of competing phases."]}}